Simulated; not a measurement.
{"formula": "GaP", "space_group": "F-43m", "property": "a dopant's or impurity's charge states, levels and formation energy", "of": {"defect": "Re on Ga's site"}, "series": ["Guests on Ga's site in GaP (F-43m)", "Re on Ga's site in different crystals"], "results": {"r²SCAN": {"method": {"name": "r²SCAN supercell at one k-point, searched from several starting structures in PBEsol, corrected for its size, and set against HSE06's band edges, with the energies of the states that are stable or nearly so from a larger supercell of 128 atoms", "program": "VASP 6.6.1 for the supercells and the alignment of the band edges, and our DFT code for the host's permittivities, gap in HSE06 and competing phases, with our own scripts for the search, the relaxations and the size correction", "known_error": "As it's run here, against 33 measured levels of 4d and 5d metals on a site (21 in Si or Ge), this method was 0.18 eV off on average, or 14% of the gap (35% at worst), and mostly too high, where guessing mid-gap is 26% off. Any that it didn't find in the gap (5) count as at its edge. That passed our mark. The tests of the method as it's run here weren't blind: the calculation, and our rules for which values count, were refined after results on those cases had been seen, though nothing was fitted to them. Formation energies were checked only for 8 interstitial 3d metals in Si, and were 0.43 eV (16%) from measured ones on average, and mostly too low.", "formation_energies": "They are VASP's, all lowered by 0.02 eV, which is our DFT code's difference from it on single points at a charge of 0, each with its own elements. That is because VASP's PAW files here are lighter."}, "values": {"host_band_gap_in_HSE06_eV": 2.26, "stable_charges": [1, 0, -1, -2], "transition_levels": [{"charges": "+1/0", "above_valence_band_eV": 0.39, "below_conduction_band_eV": 1.87}, {"charges": "0/-1", "above_valence_band_eV": 1.73, "below_conduction_band_eV": 0.53}, {"charges": "-1/-2", "above_valence_band_eV": 2.25, "below_conduction_band_eV": 0.01}], "formation_energy_with_fermi_level_at_valence_band_top_eV": {"+2": 1.72, "+1": 1.71, "0": 2.1, "-1": 3.83, "-2": 6.08, "-3": 8.93}, "formation_energy_with_fermi_level_in_mid_gap_eV": 2.1, "growth_for_these_energies": {"favours_the_defect": "most", "chemical_potentials_from_elements_at_0_K_eV": {"Re": -0.13, "Ga": -0.39}, "in_equilibrium_with": ["solid Re₂P from the Materials Project", "solid Re₃P₄ from the Materials Project"]}, "unpaired_electrons": {"+1": 1, "0": 0, "-1": 1, "-2": 0}, "capture_of_a_carrier": {"charge_before": -1, "captures": "hole", "zero_phonon_line_eV": 1.73, "relaxation_energy_eV": 0.17, "mean_phonon_energy_meV": 31, "huang_rhys_factor": 5.3, "classical_barrier_to_nonradiative_capture_eV": 3.69, "emission_peak_if_radiative_eV": 1.56, "emission_width_at_300_K_eV": 0.23}}, "bader_charges": {"method": "Bader's partition of r²SCAN's density in our DFT code, on VASP's structures and spins, in units of e. They are usually much smaller than formal charges.", "by_the_cell's_charge": {"+1": {"guest": 0.65, "atom_that_it_replaces": 0.92, "nearest_neighbours": [{"element": "P", "count": 4, "mean_charge": -0.76, "in_the_perfect_crystal": -0.92}]}, "0": {"guest": 0.55, "atom_that_it_replaces": 0.92, "nearest_neighbours": [{"element": "P", "count": 4, "mean_charge": -0.78, "in_the_perfect_crystal": -0.92}]}, "−1": {"guest": 0.45, "atom_that_it_replaces": 0.92, "nearest_neighbours": [{"element": "P", "count": 4, "mean_charge": -0.8, "in_the_perfect_crystal": -0.92}]}, "−2": {"guest": 0.34, "atom_that_it_replaces": 0.92, "nearest_neighbours": [{"element": "P", "count": 4, "mean_charge": -0.8, "in_the_perfect_crystal": -0.92}]}}}, "second_code": {"method": "Our DFT code repeated the stable states in r²SCAN as single points on VASP's structures and spins, with its own PAW files and its own energies of the elements. It then searched each for a lower electronic state, with the spin free and the atoms held. The structures, the band edges, any change in a larger supercell and any hydrogen-like estimate are taken from the first calculation, so those aren't checked.", "levels_above_valence_band": {"(+1/0)": {"VASP_eV": 0.39, "dft_eV": 0.4, "difference_as_percent_of_the_gap": 0.5}, "(0/−1)": {"VASP_eV": 1.73, "dft_eV": 1.72, "difference_as_percent_of_the_gap": -0.5}, "(−1/−2)": {"VASP_eV": 2.25, "dft_eV": 2.23, "difference_as_percent_of_the_gap": -0.8}}, "formation_energy_from_the_elements_in_mid_gap": {"VASP_eV": 2.38, "dft_eV": 2.37, "difference_as_percent": -0.8}, "search_by_charge": {"+1": "It found no state more than 0.05 eV lower.", "0": "It found no state more than 0.05 eV lower.", "−1": "It found no state more than 0.05 eV lower.", "−2": "It found no state more than 0.05 eV lower."}}, "g0w0": {"method": "Our DFT code ran G₀W₀ from r²SCAN, without spin–orbit coupling, on the host's own cell, with a k-mesh of 4×4×4, and on the defect's closed shells, with the supercell's 54 sites and one k-point. A closed shell's quasiparticle gives the level with the atoms held, and our own code corrects that for the cell's size, taking its charge as a point. VASP's energy of the relaxation that follows is added where an electron leaves, and subtracted where one arrives. A level that takes several electrons at once is the mean of its steps. These levels weren't converged in the cell's size or checked against measurements, and a d or f level can depend strongly on the functional from which G₀W₀ starts.", "host's_gap_eV": 2.4, "levels": {"(+1/0)": {"r²SCAN's_level_as_percent_of_HSE06's_gap": 17, "G₀W₀'s_level_above_its_valence_band_eV": 0.53, "as_percent_of_its_gap": 22, "steps": [{"from_charge": 0, "to_charge": 1, "G₀W₀'s_level_with_the_atoms_held_eV": 0.42, "r²SCAN's_relaxation_energy_eV": 0.1, "change_in_a_larger_supercell_eV": 0.01}]}, "(0/−1)": {"r²SCAN's_level_as_percent_of_HSE06's_gap": 77, "G₀W₀'s_level_above_its_valence_band_eV": 1.84, "as_percent_of_its_gap": 77, "steps": [{"from_charge": 0, "to_charge": -1, "G₀W₀'s_level_with_the_atoms_held_eV": 1.94, "r²SCAN's_relaxation_energy_eV": 0.23, "change_in_a_larger_supercell_eV": 0.14}]}, "(−1/−2)": {"r²SCAN's_level_as_percent_of_HSE06's_gap": 99, "G₀W₀'s_level_above_its_valence_band_eV": 2.49, "as_percent_of_its_gap": 104, "steps": [{"from_charge": -2, "to_charge": -1, "G₀W₀'s_level_with_the_atoms_held_eV": 2.23, "r²SCAN's_relaxation_energy_eV": 0.16, "change_in_a_larger_supercell_eV": 0.1}]}}}}, "HSE06": {"method": {"name": "HSE06 supercell at one k-point, with the atoms relaxed from where r²SCAN left them after a search in PBEsol, and corrected for its size, with r²SCAN's changes of energy in a larger supercell of 128 atoms", "program": "Our DFT code, after the semilocal runs in VASP 6.6.1, with our own scripts for the search, the relaxations and the size correction", "known_error": "As it's run here, against 33 measured levels of 4d and 5d metals on a site (21 in Si or Ge), this method was 0.12 eV off on average, or 10% of the gap (32% at worst), and mostly too high, where guessing mid-gap is 26% off. Any that it didn't find in the gap (6) count as at its edge. That passed our mark. The tests of the method as it's run here weren't blind: the calculation, and our rules for which values count, were refined after results on those cases had been seen, though nothing was fitted to them."}, "values": {"host_band_gap_eV": 2.26, "stable_charges": [1, 0, -1], "transition_levels": [{"charges": "+1/0", "above_valence_band_eV": 0.36, "below_conduction_band_eV": 1.9}, {"charges": "0/-1", "above_valence_band_eV": 1.74, "below_conduction_band_eV": 0.52}]}}, "DD-RSH-CAM": {"method": {"name": "DD-RSH-CAM supercell at one k-point, with the atoms relaxed from where r²SCAN left them after a search in PBEsol, and corrected for its size, with r²SCAN's changes of energy in a larger supercell of 128 atoms", "program": "Our DFT code, after the semilocal runs in VASP 6.6.1, with our own scripts for the search, the relaxations and the size correction", "known_error": "As it's run here, against 31 measured levels of 4d and 5d metals on a site (21 in Si or Ge), this method was 0.17 eV off on average, or 13% of the gap (32% at worst), and mostly too high, where guessing mid-gap is 25% off. Any that it didn't find in the gap (6) count as at its edge. That passed our mark. It gave no value for 2 more. The tests of the method as it's run here weren't blind: the calculation, and our rules for which values count, were refined after results on those cases had been seen, though nothing was fitted to them."}, "values": {"host_band_gap_eV": 2.31, "stable_charges": [1, 0, -1], "transition_levels": [{"charges": "+1/0", "above_valence_band_eV": 0.43, "below_conduction_band_eV": 1.88}, {"charges": "0/-1", "above_valence_band_eV": 1.81, "below_conduction_band_eV": 0.5}], "capture_of_a_carrier": {"charge_before": -1, "captures": "hole", "zero_phonon_line_eV": 1.81, "relaxation_energy_eV": 0.2, "mean_phonon_energy_meV": 30, "huang_rhys_factor": 6.7, "classical_barrier_to_nonradiative_capture_eV": 3.21, "emission_peak_if_radiative_eV": 1.61, "emission_width_at_300_K_eV": 0.25}}}}, "formation_energy_from_the_elements_in_mid_gap": {"about": "The guest comes from its element at 0 K, and any atom that it replaces returns to its own, so no compound limits their chemical potentials. The Fermi level is in the middle of HSE06's gap, and each method has its own lowest charge there. The elements have r²SCAN's structures and magnetic orders in each method, but for weak moments and moves worth under 0.05 eV, and any change that r²SCAN found in a larger supercell is added in each. Unless it's noted otherwise, the r²SCAN and rev-vdW-DF2 values are VASP's, shifted by our DFT code's difference from it on single points in r²SCAN. The HSE06 value comes from the same code and supercells as its levels, with no dispersion forces. The rev-vdW-DF2 value comes from single points in VASP on r²SCAN's structures and spins, at each charge within 0.5 eV of the lowest in r²SCAN. HSE06's and rev-vdW-DF2's formation energies haven't been checked against measurements. HSE06's value rests on elemental Re, and a hybrid is poorly suited to a metal with partly filled d bands.", "r²SCAN": {"program": "VASP, shifted towards our DFT code", "charge": 0, "energy_eV": 2.37}, "HSE06": {"program": "our DFT code", "charge": 0, "energy_eV": 2.48, "by_charge_with_fermi_level_at_valence_band_top_eV": {"+1": 2.12, "0": 2.48, "−1": 4.22}}, "rev-vdW-DF2": {"program": "VASP, shifted towards our DFT code", "charge": 0, "energy_eV": 2.41}, "agreement": {"on_the_sign": "they agree", "spread_eV": 0.11, "spread_as_percent_of_the_mean_size": 5}}, "explaining_quantities": {"about": "These are for the first supercell, and the charges that came out stable, except those whose energy is only an estimate. Each functional relaxes from the last one's structure, and stops once it's predicted to gain under 8 meV more (16 in r²SCAN, after its first step), so distances may be a few hundredths of an Å off its own minimum, or still the last one's. One k-point can split bonds that should be equal, by as much as 6% for a soft centre in a narrow gap, and so a splitting of that size doesn't show a real distortion. A guest's move off its site may be false too. Orbitals are Kohn–Sham ones at the supercell's one k-point, which misses the band edges, and count from that functional's own valence-band top with no correction for the cell's charge, so they aren't transition levels. The nearest atoms needn't all be bonded.", "host_band_edges_on_r²SCAN's_structure_with_the_mean_potentials_aligned": {"r²SCAN": {"valence_band_top_eV": 0.0, "conduction_band_bottom_eV": 1.85}, "HSE06": {"valence_band_top_eV": -0.25, "conduction_band_bottom_eV": 2.01}}, "host_static_permittivity_in_r²SCAN_principal_values": [11.4, 11.4, 11.4], "r²SCAN": {"moments_and_shares": "within VASP's atomic spheres", "nearest_atoms_of_the_replaced_atom_Å": {"P": [2.36, 2.36, 2.36, 2.36]}, "by_charge": {"+1": {"nearest_atoms_Å": {"P": [2.31, 2.31, 2.32, 2.32]}, "guest_off_its_site_Å": 0.04, "largest_move_of_a_host_atom_Å": 0.07, "the_cell's_moment_μB": 1, "moment_on_the_guest_μB": 0.68, "highest_filled_orbital": {"eV": 0.07, "percent_on_the_guest": 63}, "lowest_empty_orbital": {"eV": 0.37, "percent_on_the_guest": 65}}, "0": {"nearest_atoms_Å": {"P": [2.3, 2.3, 2.31, 2.32]}, "guest_off_its_site_Å": 0.03, "largest_move_of_a_host_atom_Å": 0.06, "the_cell's_moment_μB": 0, "highest_filled_orbital": {"eV": 0.25, "percent_on_the_guest": 64}, "lowest_empty_orbital": {"eV": 1.38, "percent_on_the_guest": 52}}, "-1": {"nearest_atoms_Å": {"P": [2.28, 2.28, 2.3, 2.32]}, "guest_off_its_site_Å": 0.08, "largest_move_of_a_host_atom_Å": 0.13, "the_cell's_moment_μB": 1, "moment_on_the_guest_μB": 0.42, "highest_filled_orbital": {"eV": 1.11, "percent_on_the_guest": 53}, "lowest_empty_orbital": {"eV": 1.69, "percent_on_the_guest": 47}}, "-2": {"nearest_atoms_Å": {"P": [2.26, 2.26, 2.28, 2.31]}, "guest_off_its_site_Å": 0.22, "largest_move_of_a_host_atom_Å": 0.22, "the_cell's_moment_μB": 0, "highest_filled_orbital": {"eV": 1.37, "percent_on_the_guest": 51}, "lowest_empty_orbital": {"eV": 2.06, "percent_on_the_guest": 47}}}}, "HSE06": {"moments_and_shares": "Hirshfeld's and Voronoi's, in our DFT code", "nearest_atoms_of_the_replaced_atom_Å": {"P": [2.36, 2.36, 2.36, 2.36]}, "by_charge": {"+1": {"nearest_atoms_Å": {"P": [2.29, 2.29, 2.3, 2.3]}, "guest_off_its_site_Å": 0.05, "largest_move_of_a_host_atom_Å": 0.09, "the_cell's_moment_μB": 1, "moment_on_the_guest_μB": 0.66, "highest_filled_orbital": {"eV": -0.11, "percent_on_the_guest": 39}, "lowest_empty_orbital": {"eV": 0.87, "percent_on_the_guest": 46}}, "0": {"nearest_atoms_Å": {"P": [2.29, 2.29, 2.3, 2.31]}, "guest_off_its_site_Å": 0.02, "largest_move_of_a_host_atom_Å": 0.07, "the_cell's_moment_μB": 0, "highest_filled_orbital": {"eV": 0.12, "percent_on_the_guest": 42}, "lowest_empty_orbital": {"eV": 1.85, "percent_on_the_guest": 32}}, "-1": {"nearest_atoms_Å": {"P": [2.27, 2.27, 2.29, 2.3]}, "guest_off_its_site_Å": 0.11, "largest_move_of_a_host_atom_Å": 0.16, "the_cell's_moment_μB": 1, "moment_on_the_guest_μB": 0.47, "highest_filled_orbital": {"eV": 1.03, "percent_on_the_guest": 33}, "lowest_empty_orbital": {"eV": 2.1, "percent_on_the_guest": 28}}}}, "DD-RSH-CAM": {"moments_and_shares": "Hirshfeld's and Voronoi's, in our DFT code", "nearest_atoms_of_the_replaced_atom_Å": {"P": [2.36, 2.36, 2.36, 2.36]}, "by_charge": {"+1": {"nearest_atoms_Å": {"P": [2.29, 2.3, 2.3, 2.3]}, "guest_off_its_site_Å": 0.05, "largest_move_of_a_host_atom_Å": 0.1, "the_cell's_moment_μB": 1, "moment_on_the_guest_μB": 0.69, "highest_filled_orbital": {"eV": -0.1, "percent_on_the_guest": 38}, "lowest_empty_orbital": {"eV": 1.08, "percent_on_the_guest": 45}}, "0": {"nearest_atoms_Å": {"P": [2.28, 2.28, 2.3, 2.3]}, "guest_off_its_site_Å": 0.03, "largest_move_of_a_host_atom_Å": 0.08, "the_cell's_moment_μB": 0, "highest_filled_orbital": {"eV": 0.08, "percent_on_the_guest": 40}, "lowest_empty_orbital": {"eV": 1.98, "percent_on_the_guest": 31}}, "-1": {"nearest_atoms_Å": {"P": [2.27, 2.27, 2.29, 2.3]}, "guest_off_its_site_Å": 0.09, "largest_move_of_a_host_atom_Å": 0.15, "the_cell's_moment_μB": 1, "moment_on_the_guest_μB": 0.48, "highest_filled_orbital": {"eV": 1.09, "percent_on_the_guest": 32}, "lowest_empty_orbital": {"eV": 2.28, "percent_on_the_guest": 27}}}}}, "structure": {"host": {"relaxed_in": "r²SCAN", "relaxed_by": "our DFT code", "cell": {"a": 5.452}, "sites": [["Ga", "4a", 0, 0, 0], ["P", "4c", 0.25, 0.25, 0.25]], "starting_structure": "a measured one from the Crystallography Open Database"}, "defect_in_r²SCAN": {"supercell_vectors_Å": [[-8.178, 0.0, 8.178], [0.0, 8.178, 8.178], [-8.178, 8.178, 0.0]], "the_16_nearest_atoms_from_the_guest_by_charge_Å": {"+1": [["P", 1.36, -1.31, -1.33], ["P", -1.37, -1.31, 1.33], ["P", 1.31, 1.38, 1.32], ["P", -1.32, 1.38, -1.32], ["Ga", 0.03, -2.69, 2.74], ["Ga", -0.04, -2.7, -2.75], ["Ga", 2.75, -2.71, 0.03], ["Ga", -2.75, -2.7, -0.03], ["Ga", 2.73, 0.02, 2.73], ["Ga", -2.74, 0.02, -2.74], ["Ga", 2.74, 0.07, -2.75], ["Ga", -2.75, 0.08, 2.74], ["Ga", 2.73, 2.78, -0.03], ["Ga", -2.73, 2.78, 0.02], ["Ga", -0.04, 2.79, 2.75], ["Ga", 0.03, 2.79, -2.75]], "0": [["P", 1.33, -1.32, -1.33], ["P", -1.34, -1.32, 1.33], ["P", 1.33, 1.36, 1.33], ["P", -1.33, 1.36, -1.33], ["Ga", 2.73, -2.7, 0.01], ["Ga", 0.01, -2.7, 2.73], ["Ga", -0.01, -2.71, -2.73], ["Ga", -2.73, -2.71, -0.02], ["Ga", 2.73, 0.02, 2.73], ["Ga", -2.73, 0.03, 2.73], ["Ga", 2.73, 0.03, -2.73], ["Ga", -2.73, 0.02, -2.73], ["Ga", -0.02, 2.75, 2.72], ["Ga", 2.72, 2.75, -0.02], ["Ga", -2.73, 2.75, 0.01], ["Ga", 0.01, 2.75, -2.73]], "-1": [["P", -1.26, -1.38, 1.3], ["P", 1.3, -1.38, -1.27], ["P", 1.38, 1.21, 1.39], ["P", -1.38, 1.25, -1.39], ["Ga", -2.72, 2.64, -0.01], ["Ga", 0.0, 2.64, -2.73], ["Ga", 0.03, 2.63, 2.74], ["Ga", 2.74, 2.63, 0.03], ["Ga", -2.69, -0.1, 2.72], ["Ga", 2.72, -0.1, -2.69], ["Ga", -2.73, -0.09, -2.74], ["Ga", -2.69, -2.78, 0.02], ["Ga", 0.03, -2.78, -2.69], ["Ga", 2.72, -2.78, 0.0], ["Ga", 0.0, -2.78, 2.72], ["Ga", 2.76, -0.08, 2.76]], "-2": [["P", 1.33, -1.43, -1.14], ["P", -1.13, -1.44, 1.33], ["P", 1.43, 1.04, 1.43], ["P", -1.4, 1.19, -1.41], ["Ga", -2.67, 2.55, 0.04], ["Ga", 0.05, 2.55, -2.68], ["Ga", 2.8, 2.49, 0.13], ["Ga", 0.13, 2.5, 2.8], ["Ga", -2.59, -0.22, 2.76], ["Ga", 2.76, -0.22, -2.6], ["Ga", -2.68, -0.22, -2.69], ["Ga", -2.59, -2.86, 0.12], ["Ga", 0.13, -2.86, -2.6], ["Ga", 2.77, -2.85, 0.06], ["Ga", 0.06, -2.85, 2.77], ["Ga", 2.82, -0.16, 2.82]]}}}, "notes": {"on all the methods": ["Charges from +4 to −4 were calculated, in a supercell of 54 atoms whose images lie 11.6 Å apart. There, at one mean-value k-point, away from Γ, VASP relaxed 56 defect structures with PBEsol, and then, with r²SCAN, the best at each charge that the defect held. A relaxation stops, often at its first step in the second functional, once it is predicted to gain under 4 meV more in the first or 8 meV in the second (16 after its first step), and that gain is counted. One that runs out of steps may have up to 50 meV left. The size correction (after Kumagai and Oba) uses a static permittivity of 11.4. Of the structures in PBEsol, 20 began from random distortions, at charges of +2, +1, 0, −1 and −2. Where PBEsol left other forms near the best there, the lowest few were relaxed in r²SCAN too. That stage found no clearly lower state that is counted.", "Only the nearest neighbours are listed, so longer bonds may be left out.", "Every value leaves out spin–orbit coupling, which in r²SCAN narrows the host's gap by 0.03 eV (1%). It is strong in the 5d shell of Re, so any level or spin that involves that shell is less sure.", "The host was relaxed with its symmetry kept. On a coarser k-mesh that both codes took, VASP's gap with the supercell's PAW files differs from our DFT code's in HSE06 by +0.000 eV (+0.0%), and in DD-RSH-CAM by +0.011 eV (+0.5%).", "DD-RSH-CAM's share of exact exchange comes from the electronic permittivity in r²SCAN, and wasn't made self-consistent. Fitted to the screening in the random-phase approximation on r²SCAN's bands, its inverse range is 1.25 Å⁻¹.", "The search can still miss a lower structure. In 91 settled defects of a random sample, twelve further random starting structures at each charge that they held lowered the least energy at some Fermi level by over 0.1 eV in 11, in r²SCAN's first supercell. The median of those falls was 0.4 eV (17% of the gap), and the largest 1.9 eV. Counting unstable charges too, 27 of 424 states fell by over 0.1 eV. This record's values include no such further random structures.", "To scale any error here, 0.1 eV is 4.4% of this crystal's gap in HSE06. The tests and other runs of ours that the methods' notes cite mostly used earlier builds of the programs."], "on r²SCAN": ["Aligned by the mean electrostatic potential, HSE06's valence-band top lies 0.25 eV below r²SCAN's, and its conduction-band bottom 0.16 eV above r²SCAN's, whose gap is 1.85 eV with the supercell's settings. Unless it is said below, a deep level stays put while those edges move, so its depth changes by that edge's shift.", "With r²SCAN, VASP also relaxed the states that are stable or nearly so in a larger supercell, of 128 atoms whose images lie 15.4 Å apart, and corrected them likewise. That changed their energies by −0.01 eV at +2, +0.02 eV at +1, +0.02 eV at 0, +0.16 eV at −1 and +0.26 eV at −2. The results include those changes, while the structures and the relaxation that follows a capture are the first cell's. Any other charge takes the change of the nearest one that was repeated. Counting from the valence-band top, the first cell alone gave (+1/0) at 0.39 eV; (0/−1) at 1.59 eV; (−1/−2) at 2.14 eV. A still larger cell might move (0/−1) and (−1/−2) by up to as much again, either way.", "At a charge of +1, with one unpaired electron and 74% of the atoms' spin on one Re, it has 4 P at 2.31 Å, where Ga had 4 P at 2.36 Å. At a charge of 0, it has 4 P at 2.31 Å, where Ga had 4 P at 2.36 Å. At a charge of −1, with one unpaired electron and 63% of the atoms' spin on one Re, it has 4 P at 2.28 to 2.32 Å, where Ga had 4 P at 2.36 Å. At a charge of −2, it has 4 P at 2.26 to 2.31 Å, where Ga had 4 P at 2.36 Å.", "At a charge of −1 the defect can capture a hole from the valence-band top, which frees 1.73 eV. The atoms then move, by 2.0 amu^½ Å in mass-weighted distance, and give 0.17 eV to phonons, so the emission peaks at 1.56 eV. Of that relaxation, 0.03 eV is the correction for the cell's size, mostly for the ions' polarisation beyond it. The motion and its forces are only those within the cell. By the forces that set off that motion, the phonons' mean energy is 31 meV, and so the Huang–Rhys factor is 5.3. That makes the band 0.17 eV wide at half its height in the cold, and 0.23 eV at 300 K. The two states' parabolas cross 3.7 eV up, which is the classical barrier to capture without light. Any error in HSE06's gap passes into these energies. Stiff modes rule the phonons' mean energy, so the Huang–Rhys factor is a lower bound. This isn't the light of a transition within Re's own d or f shells, which wasn't calculated. In our tests of an earlier version of this method in GaN, emission peaks were 0.15 to 0.9 eV too low, or 4 to 26% of its gap.", "Where Re has a partly filled d or f shell, its levels are less sure, since r²SCAN misplaces such a shell. That near the conduction-band bottom, and at so high a charge, (−1/−2) may not lie in the gap at all, given the error of the correction for the cell's size.", "These numbers aren't settled, and are only for information. With the Fermi level at the valence-band top, the formation energy came out at 12.23 eV at a charge of −4.", "With the Fermi level at the valence-band top, the formation energy is 3.50 eV at a charge of +4. By these runs that charge is never stable, and in a larger cell the defect may not keep it.", "At a charge of −3, where it isn't stable, the last carriers may be the band's own, which only so small a cell holds near the defect. The level (−1/−2) lies inside r²SCAN's own conduction band, and would leave the gap if it moved with that edge to HSE06's.", "The chemical potentials rest on energies at 0 K in r²SCAN, by our DFT code, of the elements, the host and any competing phases, each relaxed within its symmetry and searched for lower magnetic states in small cells. Those phases were picked from lists of known and predicted crystals by earlier calculations and learned potentials' estimates, so one may have been missed. Unmeasured cells that seem to be only the host with a little of the guest weren't counted."], "on HSE06": ["Our DFT code then relaxed the perfect cell and nine of the defect's structures in HSE06, on the same lattice. The perfect cell's atoms hardly moved. The valence-band top is the perfect cell's highest level, moved by HSE06's step from its k-point to the true top, and the gap of 2.3 eV is HSE06's by our DFT code.", "At each structure's end our DFT code searched for a lower electronic state, with the net spin free. The atoms were held in that search, so it can miss a state that is lower only once they have moved. For the states that count it found none more than 0.03 eV lower.", "With r²SCAN, VASP also relaxed the states that are stable or nearly so in a larger supercell, of 128 atoms whose images lie 15.4 Å apart, and corrected them likewise. That changed their energies by −0.01 eV at +2, +0.02 eV at +1, +0.02 eV at 0, +0.16 eV at −1 and +0.26 eV at −2. HSE06 wasn't run in that cell, and its energies at those charges are given the same changes. A still larger cell might move a level by up to as much again, either way. Any other charge takes the change of the nearest one that was repeated.", "Counting from the valence-band top, the study from r²SCAN's energies, in the same gap, has (+1/0) at 0.39 eV; (0/−1) at 1.73 eV; (−1/−2) at 2.25 eV.", "At a charge of +1, with one unpaired electron and 64% of the atoms' spin on one Re, it has 4 P at 2.30 Å, where Ga had 4 P at 2.36 Å. At a charge of 0, it has 4 P at 2.30 Å, where Ga had 4 P at 2.36 Å. At a charge of −1, with one unpaired electron and 47% of the atoms' spin on one Re, it has 4 P at 2.27 to 2.30 Å, where Ga had 4 P at 2.36 Å.", "The defect's own relaxation in HSE06 gained 0.13 eV at +4, 0.01 eV at +2, 0.01 eV at +1, 0.01 eV at 0, 0.01 eV at −1, 0.01 eV at −2, 0.01 eV at −3 and 0.02 eV at −4.", "Of that relaxation, 0.03 eV is the correction for the cell's size, mostly for the ions' polarisation beyond it. The motion and its forces are only those within the cell. By the forces that set off that motion, the phonons' mean energy is 30 meV, and so the Huang–Rhys factor is 8.5. That makes the band 0.21 eV wide at half its height in the cold, and 0.29 eV at 300 K. The two states' parabolas cross 2.1 eV up, which is the classical barrier to capture without light. Any error in HSE06's gap passes into these energies. Stiff modes rule the phonons' mean energy, so the Huang–Rhys factor is a lower bound. This isn't the light of a transition within Re's own d or f shells, which wasn't calculated. This hybrid's light, as it's calculated here, wasn't checked against measurement.", "Where Re has a partly filled d or f shell, its levels are less sure, since its starting structures and spins come from semilocal functionals, and a hybrid too can misplace such a shell."], "on DD-RSH-CAM": ["Our DFT code then relaxed the perfect cell and nine of the defect's structures in DD-RSH-CAM, on the same lattice. The perfect cell's atoms hardly moved. The valence-band top is the perfect cell's highest level, moved by DD-RSH-CAM's step from its k-point to the true top, and the gap of 2.3 eV is DD-RSH-CAM's by our DFT code. DD-RSH-CAM's share of exact exchange falls from 100% at short range to 11% at long range, which is the inverse of the crystal's electronic permittivity, and is half way between at 0.4 Å.", "At each structure's end our DFT code searched for a lower electronic state, with the net spin free. The atoms were held in that search, so it can miss a state that is lower only once they have moved. For the states that count it found none more than 0.03 eV lower.", "With r²SCAN, VASP also relaxed the states that are stable or nearly so in a larger supercell, of 128 atoms whose images lie 15.4 Å apart, and corrected them likewise. That changed their energies by −0.01 eV at +2, +0.02 eV at +1, +0.02 eV at 0, +0.16 eV at −1 and +0.26 eV at −2. DD-RSH-CAM wasn't run in that cell, and its energies at those charges are given the same changes. A still larger cell might move a level by up to as much again, either way. Any other charge takes the change of the nearest one that was repeated.", "As the Fermi level rises through the gap, the defect's charge goes from +1 to 0, then −1. (+1/0) lies 0.43 eV above the valence-band top and 1.88 eV below the conduction-band bottom. (0/−1) lies 1.81 eV above the valence-band top and 0.50 eV below the conduction-band bottom.", "Counting from the valence-band top, the study from r²SCAN's energies, in HSE06's gap of 2.3 eV, has (+1/0) at 0.39 eV; (0/−1) at 1.73 eV; (−1/−2) at 2.25 eV. That puts (+1/0) 1.87 eV, (0/−1) 0.53 eV and (−1/−2) 0.01 eV below HSE06's conduction-band bottom.", "At a charge of +1, with one unpaired electron and 67% of the atoms' spin on one Re, it has 4 P at 2.30 Å, where Ga had 4 P at 2.36 Å. At a charge of 0, it has 4 P at 2.29 Å, where Ga had 4 P at 2.36 Å. At a charge of −1, with one unpaired electron and 48% of the atoms' spin on one Re, it has 4 P at 2.27 to 2.30 Å, where Ga had 4 P at 2.36 Å.", "The defect's own relaxation in DD-RSH-CAM gained 0.11 eV at +4, 0.02 eV at +2, 0.01 eV at +1, 0.02 eV at 0, 0.01 eV at −1, 0.02 eV at −2, 0.02 eV at −3 and 0.02 eV at −4.", "At a charge of −1 the defect can capture a hole from the valence-band top, which frees 1.81 eV. The atoms then move, by 2.3 amu^½ Å in mass-weighted distance, and give 0.20 eV to phonons, so the emission peaks at 1.61 eV. Of that relaxation, 0.03 eV is the correction for the cell's size, mostly for the ions' polarisation beyond it. The motion and its forces are only those within the cell. By the forces that set off that motion, the phonons' mean energy is 30 meV, and so the Huang–Rhys factor is 6.7. That makes the band 0.18 eV wide at half its height in the cold, and 0.25 eV at 300 K. The two states' parabolas cross 3.2 eV up, which is the classical barrier to capture without light. Any error in DD-RSH-CAM's gap passes into these energies. Stiff modes rule the phonons' mean energy, so the Huang–Rhys factor is a lower bound. This isn't the light of a transition within Re's own d or f shells, which wasn't calculated. This hybrid's light, as it's calculated here, wasn't checked against measurement.", "Where Re has a partly filled d or f shell, its levels are less sure, since its starting structures and spins come from semilocal functionals, and a hybrid too can misplace such a shell."]}, "run_times": ["HSE06 single point, with a search for lower states, in our DFT code (54 atoms): 12 s on one H200.", "HSE06 relaxation, with a search for lower states, in our DFT code (54 atoms): 12 s on one H200.", "HSE06 band edges of the host in our DFT code (2 atoms): 6 s on 16 vCPUs (AMD EPYC).", "HSE06 relaxation, with a search for lower states, in our DFT code, 9 runs (54 atoms): 299 to 1,100 s each on 8 vCPUs (AMD EPYC, Intel Xeon).", "DD-RSH-CAM single point, with a search for lower states, in our DFT code (54 atoms): 23 s on one H200.", "DD-RSH-CAM relaxation, with a search for lower states, in our DFT code (54 atoms): 14 s on one H100.", "DD-RSH-CAM band edges of the host in our DFT code (2 atoms): 7 s on 16 vCPUs (AMD EPYC).", "DD-RSH-CAM relaxation, with a search for lower states, in our DFT code, 9 runs (54 atoms): 465 to 2,916 s each on 8 vCPUs (AMD EPYC, Intel Xeon).", "HSE06 single point, with a search for lower states, in our DFT code (54 atoms): 134 s on 8 vCPUs (Intel Xeon).", "DD-RSH-CAM single point, with a search for lower states, in our DFT code (54 atoms): 299 s on 8 vCPUs (Intel Xeon).", "HSE06 single point of a reference in our DFT code, 2 runs (2 to 4 atoms): 20 to 31 s each on 8 vCPUs (AMD EPYC).", "r²SCAN single point, with a search for lower states, in our DFT code, 5 runs (54 atoms): 74 to 147 s each on 8 vCPUs (AMD EPYC, Intel Xeon).", "r²SCAN single point of a reference in our DFT code, 2 runs (2 to 4 atoms): 3 to 13 s each on 8 vCPUs (AMD EPYC, Intel Xeon).", "G₀W₀ of the host in our DFT code (2 atoms): 8 s on 16 vCPUs (AMD EPYC).", "G₀W₀ of a doped supercell in our DFT code, 2 runs (54 atoms): 62 to 63 s each on 16 vCPUs (AMD EPYC)."]}